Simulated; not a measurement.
{"formula": "Na3AlCr2S6", "space_group": "C2/m", "property": "magnetic ground state among collinear orders", "method": {"name": "r²SCAN", "program": "dft", "known_error": "On insulators without a U in our tests, it told rightly whether a magnet has a net moment or is an antiferromagnet in 124 of 135, missed measured ordered moments by 0.4 μB on average, and gave an order to 9 of 22 that really have none. Its competing phases and elements may have used any of our builds. Put on one zero, their energies agreed within 0.13 meV per atom in nine of ten, but about one magnetic run in fifty ended in another state."}, "notes": ["The moments are spins alone, and a site's is that within a sphere whose radius is about 0.4 of its atom's shortest bond.", "A label such as S1 counts that element's sites, in the structure's order."], "caution": "Some of these results are doubtful; see the notes after them.", "structure": {"cell": {"a": 6.179, "b": 10.702, "c": 6.798, "beta": 107.63}, "sites": [["Na", "2a", 0, 0, 0], ["Na", "4g", 0, 0.3322, 0], ["Al", "2d", 0, 0.5, 0.5], ["Cr", "4h", 0, 0.1666, 0.5], ["S", "4i", 0.2346, 0, 0.7012], ["S", "8j", 0.2332, 0.3337, 0.7009]], "relaxed_in": "r²SCAN", "starting_structure": "a calculated one from the Alexandria database"}, "values": {"magnetic_order": "ferromagnetic", "kind_of_order_is_decided_in_this_method": false, "net_moment_μB_per_formula_unit": 6.0, "magnetisation_T": 0.33, "site_moments_μB": {"Al": 0.04, "Cr": 2.8, "S1": -0.04, "S2": -0.04}, "list_of_orders": [{"order": "spins opposed in none of the Cr–Cr pairs at 3.57 Å and all at 6.80 Å", "energy_meV_per_magnetic_atom": -0.1}, {"order": "parallel spins", "energy_meV_per_magnetic_atom": 0}, {"order": "spins opposed in 1/3 of the Cr–Cr pairs at 3.57 Å and none at 6.80 Å", "energy_meV_per_magnetic_atom": 3.5}, {"order": "spins opposed in 1/3 of the Cr–Cr pairs at 3.57 Å and all at 6.80 Å", "energy_meV_per_magnetic_atom": 3.6}, {"order": "spins opposed in all of the Cr–Cr pairs at 3.57 Å and half at 6.80 Å", "energy_meV_per_magnetic_atom": 26}]}, "ground_state": {"method": "r²SCAN", "program": "dft", "energy_above_hull_meV_per_atom": 10}, "notes_on_the_results": {"notes": ["By their coarse meshes of k-points, the list's energies can be several meV off.", "The magnetic order is undecided, since the lowest states are too close to rank with confidence. One of them has opposed spins and no net moment, and the values are for another.", "No state is clearly lower than this one, of those found from 14 collinear starts. The list's distances and energies, per Cr, are from rougher runs with fewer k-points, on the structure relaxed from parallel spins. With the full k-points, and relaxed only where that promised a gain, the best other state lies 0.1 meV per Cr lower. That is so slight that parallel spins are shown by convention. The gap depends on the order: in r²SCAN and on the same k-points, another state, with opposed spins and no net moment, has a gap that is 0.09 eV wider. The list leaves out further states, from +3.7 up.", "Without a U, the gap in r²SCAN of a compound with moments on an open d shell can be several times too narrow."]}}